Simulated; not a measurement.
{"reaction": "Ga(NMe2)2 → Ga(NMe2) + NMe2", "what": "Loss of NMe2 from bis(dimethylamido)gallium as a radical, in the gas", "ligands": {"NMe2": "dimethylamido"}, "about": "Each species is calculated as one uncharged molecule in vacuum, in its lowest form found, whatever its form in a real solid, liquid or vapour. Molecules are chosen to fill series, and some have never been made.", "series": ["Loss of NMe2 from M(NMe2)2 as a radical, in the gas", "Loss of X from GaX2 as a radical, in the gas", "Loss of NMe2 from Ga(NMe2)ₙ as a radical, in the gas"], "method": {"program": "The DFT code, in Gaussian basis sets, with all electrons and scalar relativity (X2C).", "structures": "Shapes, conformers and spins were searched with the learned potential OrbMol-v2. The lowest few of each spin were then relaxed in PBE0-D3(BJ), which also gave the harmonic vibrations. That used x2c-TZVPPall on C and H, and the energies' basis on other atoms.", "energies": "Single points on those structures, each with a search for lower electronic states, in x2c-TZVPPall (quadruple zeta from K on) with added diffuse functions, and with no counterpoise correction. Open shells are unrestricted, and so is a singlet where that lowers it. Each species has the spin that is lowest in ωB97M-V, which is the main method. ωB97M(2) is a double hybrid.", "CCSD(T)": "On restricted Hartree–Fock orbitals, in x2c-TZVPPall, plus MP2's change on going to x2c-QZVPPall with added diffuse functions. Hf to Hg instead have cc-pwCVTZ-PP and cc-pwCVQZ-PP, with core potentials. The valence is correlated, with any shells just under it, and the rest is frozen. It isn't extrapolated to a complete basis.", "thermal_terms": "An ideal gas at 1 bar, of rigid rotors with PBE0-D3(BJ)'s unscaled harmonic vibrations. The entropy of modes under about 100 cm⁻¹ is damped by Grimme's formula. Only one conformer counts, so entropies and free energies of floppy molecules are rough. All the methods share these terms, and the spin–orbit shift.", "charges_and_bond_orders": "Intrinsic charges and spin populations come from the DFT code's own form of intrinsic atomic orbitals, and bond orders are Wiberg–Mayer indices in similar orbitals.", "spin_orbit_coupling": "Only degenerate radicals' first-order lowering is counted, from their PBE0 orbitals, or for a free atom from the DFT code's built-in PBE atom."}, "check_against_measurements": "This reaction counts as unchecked, as the check had too few cases like it. On 36 measured main-group bond enthalpies (nearly all to H, halogens or alkyls, and none of them to Ga or In), ωB97M-V is off by a mean of 10 kJ/mol (3.1%), and passes the marks that were set beforehand.", "check_of_the_search": "Of 139 random reactions that were searched again, with 2.5 times the effort and other random starts, 0 of 263 species and 2 of 32 saddles came out over 4 kJ/mol lower. The largest fall in a barrier was 41 kJ/mol (13%). The reaction enthalpies moved by a mean of 0.1 kJ/mol (0.04%). That leaves out 1 whose repeat hadn't ended.", "products_less_reactants": {"enthalpy_at_298_K_kJ_per_mol": {"ωB97M-V": 96.3, "PBE0-D3(BJ)": 100.9, "r²SCAN-D4": 104.1, "ωB97M(2)": 107.0, "CCSD(T)": 100.7}, "agreement": "The 5 values agree on its sign. They span 11 kJ/mol, or 11% of ωB97M-V's.", "its_parts_kJ_per_mol": {"ωB97M-V electronic energy": 107.5, "spin–orbit shift": 0.0, "PBE0-D3(BJ) zero-point energy": -12.6, "heating to 298 K": 1.3}, "PBE0-D3(BJ)_entropy_at_298_K_J_per_mol_K": 167, "ωB97M-V_Gibbs_energy_at_1_bar_kJ_per_mol": {"298 K": 46, "500 K": 11, "700 K": -23}, "D3(BJ)_dispersion's_part_of_PBE0's_value_kJ_per_mol": 9.5}, "the_broken_bond_in_PBE0-D3(BJ)": {"ligand": "NMe2", "distances_Å": {"Ga–N": 1.852}, "bond_order": 1.0, "relaxed_force_constant_N_per_m": 195, "ligand's_intrinsic_charge_e": -0.27, "ligand's_Bader_charge_e": -0.51, "electronic_energy_to_part_the_unrelaxed_fragments_kJ_per_mol": 116, "their_relaxation_afterwards_kJ_per_mol": {"the rest": -4, "the ligand": -1}}, "ceilings_on_the_rate": {"method": "A rough ceiling, as no path was searched: the equilibrium constant, times the rate at which the two products would rejoin if every collision of hard spheres 5 Å across did so, and at most kT/h. A barrier to rejoining, a change of spin or the need to line up makes the real rate lower, perhaps by powers of ten. It's the forward rate alone, in the high-pressure limit, so a small molecule at a reactor's pressure can be far slower, and a surface far faster. The rates aren't checked against measurements, and an error of 10 kJ/mol changes one 8-fold at 300 °C. The methods share their entropies, whose error can be tenfold too, and isn't in the spread.", "200 °C": {"log10_of_the_rate_per_s": {"ωB97M-V": 8.1, "PBE0-D3(BJ)": 7.6, "r²SCAN-D4": 7.2, "ωB97M(2)": 6.9, "CCSD(T)": 7.6}, "spread_across_methods_in_powers_of_ten": 1.2, "in_ωB97M-V": {"set_by": "the products' parting", "ΔH_kJ_per_mol": 95, "log10_of_the_prefactor_of_exp(−ΔH/RT)_per_s": 18.5}}, "300 °C": {"log10_of_the_rate_per_s": {"ωB97M-V": 9.9, "PBE0-D3(BJ)": 9.5, "r²SCAN-D4": 9.2, "ωB97M(2)": 8.9, "CCSD(T)": 9.5}, "spread_across_methods_in_powers_of_ten": 1.0, "in_ωB97M-V": {"set_by": "the products' parting", "ΔH_kJ_per_mol": 93, "log10_of_the_prefactor_of_exp(−ΔH/RT)_per_s": 18.4}}, "400 °C": {"log10_of_the_rate_per_s": {"ωB97M-V": 11.2, "PBE0-D3(BJ)": 10.9, "r²SCAN-D4": 10.6, "ωB97M(2)": 10.4, "CCSD(T)": 10.9}, "spread_across_methods_in_powers_of_ten": 0.8, "in_ωB97M-V": {"set_by": "the products' parting", "ΔH_kJ_per_mol": 92, "log10_of_the_prefactor_of_exp(−ΔH/RT)_per_s": 18.4}}}, "species": [{"species": "Ga(NMe2)2", "name": "bis(dimethylamido)gallium", "formula": "C4H12GaN2", "spin": "doublet", "⟨S²⟩_in_ωB97M-V": 0.754, "starts_relaxed": {"by the learned potential": 32, "by DFT, until clearly higher": 1}, "in_PBE0-D3(BJ)": {"bonds_to_the_centre": [{"ligand": "NMe2", "count": 2, "distances_Å": {"Ga–N": 1.851}, "bond_order": 1.0, "relaxed_force_constant_N_per_m": 199, "ligand's_intrinsic_charge_e": -0.28}], "angles_degrees": {"N–Ga–N": [114]}, "centre's_charge_e": {"intrinsic": 0.55, "Bader": 1.01}, "centre's_intrinsic_spin_population": 0.69, "dipole_moment_D": 0.38, "highest_filled_level_eV": -5.34, "orbital_gap_eV": 2.82, "zero_point_energy_kJ_per_mol": 427.2, "entropy_at_298_K_J_per_mol_K": 428, "strongest_harmonic_infrared_bands_[cm⁻¹,km/mol]": [[991, 196], [1232, 86], [2969, 517], [3003, 172], [3102, 38]], "atoms_Å": "Ga 0.000 0.000 0.000; C 0.332 0.447 -2.834; N 0.897 0.568 -1.516; C 2.331 0.711 -1.534; H -0.748 0.298 -2.781; H 0.761 -0.392 -3.402; H 0.514 1.359 -3.420; H 2.622 1.650 -2.027; H 2.826 -0.107 -2.078; H 2.733 0.729 -0.520; C 1.252 1.977 1.678; N 0.726 0.638 1.579; C 0.385 0.077 2.859; H 0.572 2.654 2.215; H 1.431 2.398 0.688; H 2.207 1.980 2.223; H 1.279 -0.022 3.491; H -0.335 0.697 3.414; H -0.049 -0.918 2.743"}}, {"species": "Ga(NMe2)", "name": "(dimethylamido)gallium", "formula": "C2H6GaN", "spin": "singlet", "spins_tried": ["singlet", "triplet"], "starts_relaxed": {"by the learned potential": 22, "by DFT, until clearly higher": 2}, "in_PBE0-D3(BJ)": {"bonds_to_the_centre": [{"ligand": "NMe2", "count": 1, "distances_Å": {"Ga–N": 1.873}, "bond_order": 1.04, "relaxed_force_constant_N_per_m": 276, "ligand's_intrinsic_charge_e": -0.34}], "centre's_charge_e": {"intrinsic": 0.34, "Bader": 0.58}, "dipole_moment_D": 0.62, "highest_filled_level_eV": -6.02, "orbital_gap_eV": 4.78, "zero_point_energy_kJ_per_mol": 211.9, "entropy_at_298_K_J_per_mol_K": 316, "strongest_harmonic_infrared_bands_[cm⁻¹,km/mol]": [[532, 48], [981, 128], [2965, 237], [2997, 100], [3063, 62]], "atoms_Å": "Ga 0.000 0.000 0.000; C -1.549 2.207 -1.123; N -0.278 1.735 -0.646; C 0.758 2.729 -0.715; H -1.504 2.527 -2.175; H -2.306 1.418 -1.055; H -1.917 3.064 -0.540; H 1.705 2.329 -0.336; H 0.517 3.620 -0.116; H 0.936 3.071 -1.745"}}, {"species": "NMe2", "name": "dimethylaminyl radical", "formula": "C2H6N", "smiles": "C[N]C", "spin": "doublet", "⟨S²⟩_in_ωB97M-V": 0.754}], "run_times": ["search over shapes, conformers and spins, with the learned potential OrbMol-v2, 3 runs (9 to 19 atoms): 11 to 95 s each on 4 vCPUs (AMD EPYC).", "PBE0-D3(BJ) relaxations and vibrations, in the DFT code (19 atoms): 188 s on 8 vCPUs (AMD EPYC).", "single points in four functionals, with PBE0's charges and bond orders, in the DFT code (19 atoms): 81 s on 8 vCPUs (AMD EPYC).", "PBE0-D3(BJ) relaxations and vibrations, in the DFT code, 2 runs (9 to 10 atoms): 16 to 100 s each on 4 vCPUs (AMD EPYC).", "single points in four functionals, with PBE0's charges and bond orders, in the DFT code, 2 runs (9 to 10 atoms): 31 to 61 s each on 4 vCPUs (AMD EPYC).", "CCSD(T) in a triple-zeta basis, and MP2 in a quadruple-zeta one, in the DFT code, in which at least one calculation stopped for want of memory (19 atoms): 67 s on 16 vCPUs (AMD EPYC).", "CCSD(T) in a triple-zeta basis, and MP2 in a quadruple-zeta one, in the DFT code (19 atoms): 1,063 s on 32 vCPUs (AMD EPYC).", "CCSD(T) in a triple-zeta basis, and MP2 in a quadruple-zeta one, in the DFT code, 2 runs (9 to 10 atoms): 28 to 38 s each on 8 vCPUs (AMD EPYC).", "PBE0-D3(BJ) single points of the two unrelaxed fragments, in the DFT code (10 atoms): 11 s on 4 vCPUs (AMD EPYC)."]}